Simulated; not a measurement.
{"formula": "Ba2HgS5", "space_group": "Pnma", "property": "electronic permittivity and Born charges", "method": {"name": "HSE06 perturbation theory, with the ions held, on the structure from r²SCAN+rVV10", "program": "dft", "known_error": "In our tests of HSE06 on 19 crystals without moments, the electronic permittivity was typically 2% from the measured one, and at worst 35% too low."}, "notes": ["The indices and the reflectance, at normal incidence, hold well below the gap and above the vibrations, and the polarisability is by Clausius and Mossotti's relation. A single permittivity is a mean over directions, and the single index and the reflectance follow from the mean electronic permittivity. The principal indices are listed lowest first, and the birefringence is their spread.", "Tensors have x along a and y in the plane of a and b, and a Born tensor is that of the atom at its site's listed position, with a row for each direction of the field. An element's sites are numbered in the structure's order.", "The structure's stability wasn't tested in HSE06.", "The values leave out spin–orbit coupling.", "The remaining notes are on the crystal's structure and ground state.", "The gap in r²SCAN+rVV10 is typically 20 to 30% too narrow, by our tests."], "values": {"electronic_permittivity": 4.76, "refractive_index": 2.18, "principal_refractive_indices": [2.123, 2.178, 2.245], "birefringence": 0.123, "reflectance_below_the_gap": 0.138, "electronic_polarisability_Å3_per_formula_unit": 29.1, "electronic_permittivity_tensor": [[5.04, 0, 0], [0, 4.74, 0], [0, 0, 4.51]], "born_charges_e": [{"site": "Ba", "mean": 2.65, "tensor": [[2.76, -0.1, -0.37], [0.06, 2.49, 0.36], [0.17, 0.23, 2.7]]}, {"site": "Hg", "mean": 1.41, "tensor": [[2.25, 0, 0.27], [0, 0.71, 0], [0.25, 0, 1.27]]}, {"site": "S1", "mean": -1.88, "tensor": [[-2.08, 0, -0.07], [0, -1.72, 0], [-0.19, 0, -1.83]]}, {"site": "S2", "mean": -1.92, "tensor": [[-2.02, 0, 0.01], [0, -1.76, 0], [-0.05, 0, -1.99]]}, {"site": "S3", "mean": -0.04, "tensor": [[-0.73, 0, 0.33], [0, 0.8, 0], [0.37, 0, -0.18]]}, {"site": "S4", "mean": -1.44, "tensor": [[-1.47, 0.08, 0.02], [0.3, -1.51, -0.09], [0.03, 0.19, -1.34]]}]}, "structure": {"cell": {"a": 12.203, "b": 8.611, "c": 8.334}, "sites": [["Ba", "8d", 0.1878, 0.0067, 0.1431], ["Hg", "4c", 0.4915, 0.25, 0.9845], ["S", "4c", 0.1771, 0.25, 0.4448], ["S", "4c", 0.3056, 0.25, 0.9097], ["S", "4c", 0.4725, 0.25, 0.4296], ["S", "8d", 0.068, 0.5499, 0.8024]], "relaxed_in": "r²SCAN+rVV10", "starting_structure": "a measured one from the Crystallography Open Database"}, "ground_state": {"method": "r²SCAN+rVV10", "program": "dft", "energy_above_hull_meV_per_atom": 0, "magnetic_order": "none"}, "run_times": {"this_property": ["HSE06 single point (32 atoms, 8 k-points): 87 s on 16 vCPUs (Intel Xeon).", "HSE06 DFPT permittivity and Born charges with their ground state (32 atoms, 8 k-points, further k-points of its own for the field's response): 4.7 min on 32 vCPUs (Intel Xeon).", "Together these used 2.9 vCPU-hours."]}}